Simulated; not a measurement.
{"formula": "LaAu2Al3", "space_group": "P6/mmm", "property": "orbital make-up of the electronic states", "method": {"name": "r²SCAN, with Löwdin's projections of the states", "program": "our DFT code", "known_error": "In our tests on 61 crystals, our DFT code and VASP agreed within 0.05 eV on a centre and 1 point on a share nine times in ten, but another choice of orbitals often changes a share by 10 to 60% of itself, and typically moves a centre by 0.1 eV, or by 0.3 for an early metal's d and 0.7 for a metal's p."}, "notes": ["Our DFT code projects the states on free atoms' orbitals, made orthogonal by Löwdin's method, and our own script averages over energy, so counts and shares are approximate.", "A shell's centre is the mean energy of the middle 80% of its filled states, over all its element's atoms, and its marks are the means around their 10% and 90% points. Its count includes its share of the bonds, so a formally empty shell has one too.", "Energies are from the Fermi level, and states are counted down to −12 eV, or −17 for La 5d and Al 3p. A shell may have gaps between its marks, so its centre is a mean and needn't be a level. Weight in a distant band can pull a mark far out, and the centre too.", "Densities of states are of both spins, and are converged to about 5%, except beside narrow peaks and in dips. Those at the Fermi level are averaged over about 0.1 eV, so beside a steep edge they take in its tail.", "The rest of the states lies in shells that aren't named, such as most elements' outer s, or in no orbital, as between the atoms. Most metals' empty p shells aren't projected on, so their neighbours' counts and shares take in part of that weight.", "The d shell of La is wide enough to take in part of the neighbours' states, so its weight in the filled states and at the Fermi level can be too high.", "The f shell of La is empty in the free atom, so its count is mixed in from other states, and its weight in the filled states and at the Fermi level depends much on the projection.", "These states are calculated without spin–orbit coupling, which would split Au 5d."], "values": {"filled_shells": {"La 5d": {"electrons_per_atom": 2.2, "centre_eV": -2.68, "lower_mark_eV": -7.0, "upper_mark_eV": -0.5}, "La 4f": {"electrons_per_atom": 0.2, "centre_eV": -1.97, "lower_mark_eV": -6.1, "upper_mark_eV": -0.2}, "Au 5d": {"electrons_per_atom": 9.5, "centre_eV": -5.79, "lower_mark_eV": -6.9, "upper_mark_eV": -4.2}, "Al 3p": {"electrons_per_atom": 2.3, "centre_eV": -3.67, "lower_mark_eV": -8.0, "upper_mark_eV": -0.8}}, "states_at_the_fermi_level_per_eV_per_atom": 0.28, "mean_states_per_eV_per_atom_in_ranges_from_the_fermi_level": {"−1.5 to 0 eV": 0.42, "−0.3 to 0 eV": 0.26, "0 to 0.3 eV": 0.3, "0 to 1.5 eV": 0.4}, "shares_at_the_fermi_level_percent": {"Al 3p": 35, "La 5d": 29, "Au 5d": 7, "La 4f": 6, "the rest": 22}, "states_at_the_fermi_level_per_eV_per_atom_of_its_element": {"La 5d": 0.5, "La 4f": 0.1, "Au 5d": 0.055, "Al 3p": 0.2}}, "structure": {"cell": {"a": 5.643, "c": 4.28}, "sites": [["La", "1a", 0, 0, 0], ["Au", "2c", "1/3", "2/3", 0], ["Al", "3g", 0.5, 0, 0.5]], "relaxed_in": "r²SCAN", "starting_structure": "a calculated one from the Alexandria database"}, "ground_state": {"method": "r²SCAN", "program": "our DFT code", "energy_above_hull_meV_per_atom": 46, "magnetic_order": "none"}, "notes_on_the_results": {"notes": ["Within 1.5 eV of the Fermi level the density of states, per eV and atom and averaged over about 0.1 eV, is highest (0.69) at −1.40 eV. It stays above half of that from −2.53 to −0.63 eV, which reaches beyond those 1.5 eV. Within 1.5 eV of the Fermi level it is lowest (0.26) at −0.15 eV.", "The remaining notes are on the crystal's structure and ground state.", "Another structure of this formula, one from Alexandria in space group C2/m, lies 13 meV per atom below the crystal."]}, "run_times": {"this_property": ["Our DFT code, r²SCAN single point with density of states (6 atoms, 392 k-points, 2,940-point k-mesh for the density of states): 48 s on 4 vCPUs (Intel Xeon)."]}}